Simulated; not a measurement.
{"formula": "Tb2Ni5C3", "space_group": "P4/mbm", "property": "plasma frequency and Fermi velocity", "method": {"name": "r²SCAN", "program": "Our DFT code and BoltzTraP2 26.3.1", "known_error": "In our tests on 28 metals, its plasma frequencies missed the measured ones by 13% in the median and were mostly too high, most of all in the magnets Fe and FeSn, at 1.7 and 2.6 times the measured."}, "notes": ["BoltzTraP2 interpolated the bands from 225 irreducible k-points. The sums over the Fermi surface are at 300 K, without spin–orbit coupling. The plasma frequency is Drude's, unscreened. All electrons are taken to have one mean free path λ, which isn't calculated. Correlations that make electrons heavier are left out.", "The remaining notes are on the crystal's structure and ground state.", "Tb is calculated as trivalent, with its 4f electrons held in the core, so their moment and levels are left out. Its PAW file is pslibrary's, regenerated with an added f projector that was set by agreement with VASP."], "caution": "Some of these results are doubtful; see the notes after them.", "values": {"plasma_frequency_eV": 1.36, "rms_fermi_velocity_1e5_m_per_s": 1.8, "resistivity_times_mean_free_path_1e-16_ohm_m2": 51.3, "lowest_plasma_frequency_eV": 1.35, "highest_plasma_frequency_eV": 1.38, "resistivity_times_mean_free_path_along_best_axis_1e-16_ohm_m2": 47.3, "resistivity_times_mean_free_path_along_worst_axis_1e-16_ohm_m2": 53.6}, "structure": {"cell": {"a": 8.16, "c": 3.821}, "sites": [["Tb", "4g", 0.1574, 0.6574, 0], ["Ni", "2a", 0, 0, 0], ["Ni", "8j", 0.078, 0.212, 0.5], ["C", "2b", 0, 0, 0.5], ["C", "4h", 0.4409, 0.9409, 0.5]], "relaxed_in": "r²SCAN", "starting_structure": "a calculated one from the Open Quantum Materials Database"}, "ground_state": {"method": "r²SCAN", "program": "our DFT code", "energy_above_hull_meV_per_atom": 0, "magnetic_order_without_4f_moments": "none"}, "notes_on_the_results": {"notes": ["The plasma frequency is 1.35 eV in the ab plane and 1.38 along c, with a root mean square of 1.36. On their own k-mesh, these sums have 0.28 states per eV and atom at the Fermi level.", "The resistivity times λ is 53.6 × 10⁻¹⁶ Ω m² in the ab plane and 47.3 along c, with a harmonic mean of 51.3.", "In this method it has few carriers, whose number rests on a slight overlap of the bands, so these figures are only rough."]}, "run_times": {"this_property": ["Our DFT code, r²SCAN single point with band energies, 5 runs (20 atoms, 180 k-points): from 14 s (bands at 42 k-points) to 56 s (bands at 320 k-points) on 16 vCPUs (AMD EPYC), summing to 2.4 min.", "BoltzTraP2, band interpolation and Boltzmann transport, 3 runs (20 atoms, 8 bands): from 3 s (42 irreducible k-points) to 4 s (225 irreducible k-points) on 4 vCPUs (AMD EPYC), summing to 10 s.", "Together these used 39 vCPU-minutes."]}}